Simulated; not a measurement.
{"formula": "SrCoOSe", "space_group": "P6_3mc", "property": "altermagnetism and spin splitting", "method": {"name": "r²SCAN", "program": "dft", "known_error": "Its classing of a given order agreed with a second analysis for all 137 antiferromagnets in our tests, so it is as sure as the calculated order and structure."}, "notes": ["These values belong to the calculated collinear order, which may well not be the real one, and another order would have others.", "The remaining notes are on the crystal's structure and ground state.", "r²SCAN can choose the wrong magnetic order, or give one to a crystal that really has none.", "r²SCAN puts the magnetic metals Cr, Fe and Co too low in energy beside many of their compounds, so this crystal's energy above the hull may be too high."], "caution": "The crystal's structure or ground state is in some doubt; see the notes after the results.", "values": {"is_altermagnet": false, "largest_spin_moment_within_a_sphere_μB": 2.17, "best_other_order_less_best_altermagnet_meV_per_magnetic_atom": -22}, "structure": {"cell": {"a": 4.02, "c": 11.441}, "sites": [["Sr", "2b", "1/3", "2/3", 0], ["Co", "2a", 0, 0, 0.2243], ["O", "2a", 0, 0, 0.0633], ["Se", "2b", "1/3", "2/3", 0.2966]], "relaxed_in": "r²SCAN", "starting_structure": "a calculated one from the Alexandria database"}, "ground_state": {"method": "r²SCAN", "program": "dft", "energy_above_hull_meV_per_atom": 23, "magnetic_order": "antiferromagnetic"}, "notes_on_the_results": {"notes": ["In the calculated order, spins are opposed in 2/3 of the Co–Co pairs at 4.02 Å and in all at 5.72 Å. The real crystal's pattern can be another.", "It isn't an altermagnet, since a translation takes one spin's atoms to the other's, which makes the two spins' bands the same at every k-point. Of the orders that were searched, the best altermagnet lies 22 meV per Co higher. That compares the best order of each sort on the structure and k-points of the search's rougher runs, and so leaves out what each gains by relaxing.", "The remaining notes are on the crystal's structure and ground state.", "A non-collinear magnetic order, of which none was calculated, is likely to be lower.", "In its magnetic order, a distortion shifts atoms by up to 0.01 Å, which is averaged out in the structure that is given.", "Without a U, the gap in r²SCAN of a compound with moments on an open d shell can be several times too narrow."]}}